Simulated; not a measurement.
{"formula": "GaAl3As4", "space_group": "P-43m", "property": "core-level binding energy in X-ray photoemission", "of": {"line": "Al 2p3/2"}, "method": {"name": "HSE06 without the valence electrons' spin–orbit coupling, with a core electron taken out of one atom in a supercell of 32 atoms, and the valence electrons relaxed (ΔSCF)", "program": "dft", "known_error": "In our tests without moments, this calculation in HSE06 missed 25 measured lines of B to Ti by 0.45 eV on average, mostly on the low side."}, "notes": ["The hole leaves the supercell charged. The DFT code adds 0.26 eV for its periodic images, with the electrons' permittivity of 9.0 that it gives in r²SCAN.", "Counted from the valence band's top, an energy tells as much of that top as of the atom's charge, and a spectrum that is counted from the Fermi level would lie higher.", "The energies are the calculation's own, with no measured line to set their scale. In the supercell, the DFT code's search for a lower state of the electrons was off. Satellites, vibrations and surfaces are left out.", "The remaining notes are on the crystal's structure and ground state.", "The gap in r²SCAN is typically 20 to 30% too narrow, by our tests."], "structure": {"cell": {"a": 5.677}, "sites": [["Ga", "1a", 0, 0, 0], ["Al", "3c", 0, 0.5, 0.5], ["As", "4e", 0.2504, 0.2504, 0.2504]], "relaxed_in": "r²SCAN", "starting_structure": "an ordered model of a disordered alloy, made by putting other elements into a structure from the Materials Project or the Crystallography Open Database and relaxing it with the learned potential PET-OMat"}, "values": {"binding_energy_from_the_valence_band_top_eV": 72.68, "counted_from": "the valence band's top"}, "ground_state": {"method": "r²SCAN", "program": "dft", "energy_above_hull_meV_per_atom": 3, "magnetic_order": "none"}, "notes_on_the_results": {"notes": ["The same calculation in plain r²SCAN gives 74.41 eV. Part of that difference is the core's own, and alike in all of the element's crystals."]}, "run_times": {"this_property": ["HSE06 single point (8 atoms, 108 k-points): 17 s on 16 vCPUs (AMD EPYC).", "r²SCAN DFPT permittivity and Born charges with their ground state (8 atoms, 5×5×5 k-mesh, 5×5×5 k-mesh for the density and further k-points of its own for the field's response): 31 s on 4 vCPUs (AMD EPYC).", "pydefect, image-charge correction: 2 s on 4 vCPUs (AMD EPYC).", "HSE06 ΔSCF core-level binding energy from a ground state and a spin-polarised core-hole run (32 atoms, 3×3×3 k-mesh): 14 min on 16 vCPUs (AMD EPYC).", "r²SCAN single point (8 atoms, 108 k-points): 6 s on 4 vCPUs (AMD EPYC).", "r²SCAN ΔSCF core-level binding energy from a ground state and a spin-polarised core-hole run (32 atoms, 3×3×3 k-mesh): 47 s on 16 vCPUs (AMD EPYC).", "Together these used 4.0 vCPU-hours."]}}